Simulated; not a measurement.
{"material": "amorphous Pr₀.₆Al₀.₄O₁.₅ on Si", "family": "amorphous insulators on silicon, germanium and other cubic channels", "design": {"channel": "Si", "host": "Pr", "guest": "Al", "share": 0.4, "nitrogen": 0}, "what": "one periodic stack of amorphous Pr₀.₆Al₀.₄O₁.₅ and Si(001), with two interfaces", "formula": "Al18Pr28O85Si88", "method": "A stack is periodic, with two abrupt interfaces on Si(001), and has no native oxide, interlayer, hydrogen or fixed charge. The insulator has just enough extra anions to take the electrons of the faces' cut bonds. The insulator was melted and quenched between the faces by the learned potential PET-MAD, with every mass set to 25 u, under restraints that keep the channel whole, its back bonds free of anions, the anions apart and the film unpolarised. Then r²SCAN relaxed it for up to about eight steps at one k-point, with the channel's inner planes held, and lined up the two sides by the potentials at their atoms. The insulator's edges are medians over 6 cells of the glass alone, which PET-MAD quenched and r²SCAN relaxed. They are from PBE0 with 1/ε∞ of exact exchange, in one snapshot of PET-MAD's zero-point and 300 K vibrations. The channel's edges are HSE06's at r²SCAN's lattice, with the valence edge raised as spin–orbit coupling raises r²SCAN's. The code is our DFT code, but for the channel's lattice and spin–orbit shift and the glass's ε∞, which are VASP's.", "check_against_measurements": {"summary": "This method failed its check, against internal photoemission from one group on 12 channels and photoemission from seven groups on silicon. Between channels, a change in the insulator's conduction edge over the channel's valence edge was 0.68 eV off (root mean square), where 0.5 was allowed and predicting no change gives 0.70. A change of insulator was 0.69 eV off for electrons, against 0.64, and 0.87 for holes, against 0.92. Without silica, both were about twice as far off as predicting no change. Against internal photoemission, the conduction edges of insulators other than silica lay 0.5 eV too low on silicon, on average, and 0.5 eV too high on germanium. Barriers for holes were 0.7 eV too high on average, and Al₂O₃'s and HfO₂'s on silicon 0.9 to 2.3 eV too high. Nine of the alloy channels weren't compared, SiGe among them. The channel's gap, which the barrier for electrons subtracts, is unchecked, as are the density, the permittivity and the bonds.", "properties": {}}, "known_limit": "Where our DFT code holds a lanthanide's 4f shell in the core, it uses pslibrary's PAW files with an added f projector. That projector was set by agreement with VASP, so a repeat in VASP isn't wholly independent.", "caveats": ["The potential feels no long-range field, and it sets where the ions near the interface end up, and so the interface's dipole. Melting eight pairs again in r²SCAN moved their mean barriers by up to 0.7 eV, and the standard errors leave that out.", "A stack has a gap if r²SCAN gives it over 0.3 eV at its one k-point. The others are averaged in, and the mean is unsound if they are the majority.", "The learned potential treated Pr as La. DFT has Pr with its 4f shell in the core, so the edges leave out any 4f levels.", "By our own rule, a cell is partly crystallised if its cations' strongest Bragg peak is over half a perfect crystal's. Glassy ones have 0.15 to 0.4 of it, and some lie between.", "The hybrid's gaps of these glasses can miss those of real films by about 2 eV either way. Silica's is 9.9 eV against a measured 8.9 (Afanas'ev and Stesmans, 2000)."], "this_stack": {"electron_barrier_ev": 1.998, "hole_barrier_ev": 2.635, "r2scan_gap_at_one_k_point_ev": 1.202}, "mean_of_all_stacks": {"electron_barrier_ev": 1.783, "hole_barrier_ev": 2.85, "percent_with_a_gap": 100.0}, "partly_crystallised": false, "strongest_bragg_peak_of_the_cations": 0.25, "mean_atom_of_the_channel_faces": {"bonds_to_insulator_anions": 2.0, "bonds_to_insulator_cations": 0.0, "bonds_along_the_face": 0.0, "share_with_under_four_bonds": 0.0}, "largest_force_left_ev_angstrom": 0.104, "quench_ps": 14.1, "structure_from_learned_potential": {"lattice_angstrom": [[10.88, 0.0, 0.0], [0.0, 10.88, 0.0], [0.0, 0.0, 32.344]], "sites_fractional": [["Si", 0.0147, 0.0048, 0.4143], ["Si", 0.2142, 0.2156, 0.4228], ["Si", 0.9731, 0.4847, 0.4228], ["Si", 0.2844, 0.7611, 0.4237], ["Si", 0.4858, 0.977, 0.4162], ["Si", 0.7776, 0.2692, 0.4195], ["Si", 0.518, 0.5103, 0.4177], ["Si", 0.7133, 0.7317, 0.4272], ["Si", 0.1213, 0.3744, 0.3817], ["Si", 0.3708, 0.1254, 0.3808], ["Si", 0.1353, 0.8645, 0.3795], ["Si", 0.3767, 0.6205, 0.3775], ["Si", 0.6318, 0.3727, 0.3781], ["Si", 0.8786, 0.126, 0.3764], ["Si", 0.6264, 0.8684, 0.3769], ["Si", 0.8671, 0.6308, 0.3834], ["Si", 0.0016, 0.2526, 0.3357], ["Si", 0.251, 0.9983, 0.3367], ["Si", 0.9991, 0.7472, 0.3387], ["Si", 0.2469, 0.4971, 0.3375], ["Si", 0.4989, 0.2494, 0.3379], ["Si", 0.7498, 0.9999, 0.3365], ["Si", 0.4992, 0.7473, 0.3352], ["Si", 0.7522, 0.5035, 0.337], ["Si", 0.125, 0.125, 0.2943], ["Si", 0.375, 0.375, 0.2943], ["Si", 0.125, 0.625, 0.2943], ["Si", 0.375, 0.875, 0.2943], ["Si", 0.625, 0.125, 0.2943], ["Si", 0.875, 0.375, 0.2943], ["Si", 0.625, 0.625, 0.2943], ["Si", 0.875, 0.875, 0.2943], ["Si", 0.0, 0.0, 0.2523], ["Si", 0.25, 0.25, 0.2523], ["Si", 0.0, 0.5, 0.2523], ["Si", 0.25, 0.75, 0.2523], ["Si", 0.5, 0.0, 0.2523], ["Si", 0.75, 0.25, 0.2523], ["Si", 0.5, 0.5, 0.2523], ["Si", 0.75, 0.75, 0.2523], ["Si", 0.125, 0.375, 0.2102], ["Si", 0.375, 0.125, 0.2102], ["Si", 0.125, 0.875, 0.2102], ["Si", 0.375, 0.625, 0.2102], ["Si", 0.625, 0.375, 0.2102], ["Si", 0.875, 0.125, 0.2102], ["Si", 0.625, 0.875, 0.2102], ["Si", 0.875, 0.625, 0.2102], ["Si", 0.0, 0.25, 0.1682], ["Si", 0.25, 0.0, 0.1682], ["Si", 0.0, 0.75, 0.1682], ["Si", 0.25, 0.5, 0.1682], ["Si", 0.5, 0.25, 0.1682], ["Si", 0.75, 0.0, 0.1682], ["Si", 0.5, 0.75, 0.1682], ["Si", 0.75, 0.5, 0.1682], ["Si", 0.125, 0.125, 0.1261], ["Si", 0.375, 0.375, 0.1261], ["Si", 0.125, 0.625, 0.1261], ["Si", 0.375, 0.875, 0.1261], ["Si", 0.625, 0.125, 0.1261], ["Si", 0.875, 0.375, 0.1261], ["Si", 0.625, 0.625, 0.1261], ["Si", 0.875, 0.875, 0.1261], ["Si", 0.9999, 0.001, 0.0828], ["Si", 0.2514, 0.2514, 0.0826], ["Si", 0.0009, 0.5014, 0.0841], ["Si", 0.2501, 0.7514, 0.085], ["Si", 0.5013, 0.0015, 0.0841], ["Si", 0.7504, 0.2506, 0.0852], ["Si", 0.5, 0.5011, 0.0827], ["Si", 0.7508, 0.7515, 0.0824], ["Si", 0.1276, 0.3812, 0.0411], ["Si", 0.3862, 0.1323, 0.0409], ["Si", 0.1306, 0.8764, 0.0417], ["Si", 0.3752, 0.6325, 0.0419], ["Si", 0.6299, 0.3738, 0.0421], ["Si", 0.8767, 0.1336, 0.0419], ["Si", 0.6262, 0.8808, 0.0405], ["Si", 0.8835, 0.6303, 0.0405], ["Si", 0.9802, 0.2808, 0.9996], ["Si", 0.272, 0.9924, 0.0023], ["Si", 0.0362, 0.7292, 0.9978], ["Si", 0.2403, 0.5207, 0.9996], ["Si", 0.535, 0.2324, 0.9964], ["Si", 0.7394, 0.0238, 0.0001], ["Si", 0.4753, 0.7802, 0.9996], ["Si", 0.7704, 0.4853, 0.0022], ["O", 0.9925, 0.1126, 0.7853], ["O", 0.4968, 0.2856, 0.9513], ["Al", 0.7304, 0.9335, 0.8593], ["O", 0.4602, 0.6629, 0.7903], ["Al", 0.7915, 0.7371, 0.5958], ["Al", 0.089, 0.4733, 0.7895], ["O", 0.3946, 0.0987, 0.8881], ["O", 0.6372, 0.6396, 0.8837], ["O", 0.7625, 0.3118, 0.8764], ["O", 0.8944, 0.747, 0.6379], ["Pr", 0.8225, 0.2678, 0.8049], ["Pr", 0.0896, 0.7002, 0.8883], ["O", 0.5116, 0.2182, 0.509], ["Pr", 0.3774, 0.0029, 0.7241], ["Pr", 0.6009, 0.1698, 0.8926], ["O", 0.7353, 0.0784, 0.8352], ["Pr", 0.0748, 0.7141, 0.5965], ["Pr", 0.0158, 0.0118, 0.9284], ["O", 0.687, 0.4338, 0.7922], ["Al", 0.3229, 0.7034, 0.8196], ["O", 0.8703, 0.8749, 0.8787], ["Pr", 0.8615, 0.4884, 0.5225], ["Pr", 0.5023, 0.7998, 0.5044], ["O", 0.3966, 0.8396, 0.668], ["Pr", 0.142, 0.479, 0.6909], ["Pr", 0.7651, 0.6029, 0.829], ["O", 0.1371, 0.4959, 0.6052], ["O", 0.7243, 0.7873, 0.4737], ["O", 0.2763, 0.1563, 0.5513], ["Al", 0.6301, 0.1201, 0.4893], ["Al", 0.4286, 0.1241, 0.5444], ["O", 0.7488, 0.5832, 0.5841], ["O", 0.2995, 0.0869, 0.6576], ["O", 0.5471, 0.0926, 0.6862], ["O", 0.0693, 0.6018, 0.7534], ["O", 0.7284, 0.2115, 0.462], ["O", 0.8995, 0.0109, 0.5925], ["Pr", 0.1705, 0.0207, 0.8295], ["Al", 0.5311, 0.8116, 0.7957], ["O", 0.3928, 0.3886, 0.8781], ["O", 0.6435, 0.446, 0.5222], ["O", 0.9578, 0.4506, 0.8209], ["Al", 0.6713, 0.1909, 0.7008], ["O", 0.1713, 0.8944, 0.8919], ["Pr", 0.3374, 0.9367, 0.6044], ["O", 0.6795, 0.6017, 0.6809], ["O", 0.2555, 0.8038, 0.7367], ["O", 0.6184, 0.9488, 0.8984], ["O", 0.028, 0.2359, 0.9546], ["O", 0.2137, 0.0583, 0.9625], ["O", 0.3994, 0.8587, 0.827], ["O", 0.0768, 0.1392, 0.6974], ["O", 0.5193, 0.7327, 0.9544], ["O", 0.7016, 0.041, 0.5291], ["O", 0.9357, 0.4797, 0.6789], ["Pr", 0.4562, 0.2621, 0.6474], ["Pr", 0.7612, 0.747, 0.9322], ["Al", 0.501, 0.3816, 0.5066], ["O", 0.0831, 0.2124, 0.6104], ["Pr", 0.5745, 0.5208, 0.7424], ["O", 0.1303, 0.7351, 0.6678], ["Pr", 0.9921, 0.9342, 0.6726], ["O", 0.2336, 0.5198, 0.8106], ["Al", 0.6062, 0.5327, 0.567], ["O", 0.7046, 0.5428, 0.9622], ["O", 0.5491, 0.4393, 0.6074], ["O", 0.5104, 0.6551, 0.5558], ["O", 0.8698, 0.3798, 0.4378], ["O", 0.1454, 0.4566, 0.891], ["O", 0.554, 0.0132, 0.4588], ["Al", 0.2776, 0.4881, 0.8617], ["O", 0.1659, 0.7678, 0.8143], ["O", 0.6703, 0.8384, 0.6076], ["Pr", 0.8768, 0.93, 0.5142], ["O", 0.2725, 0.6976, 0.469], ["O", 0.313, 0.4597, 0.962], ["O", 0.4533, 0.4423, 0.4576], ["O", 0.4966, 0.1303, 0.5934], ["Al", 0.1738, 0.187, 0.6569], ["O", 0.8771, 0.3873, 0.9845], ["Pr", 0.6146, 0.8059, 0.6799], ["O", 0.8128, 0.964, 0.9623], ["Pr", 0.4063, 0.8895, 0.9009], ["O", 0.3225, 0.6463, 0.8728], ["O", 0.4329, 0.9624, 0.5367], ["O", 0.1128, 0.1084, 0.432], ["Pr", 0.2329, 0.4872, 0.4864], ["O", 0.1018, 0.3466, 0.7544], ["O", 0.8969, 0.7431, 0.5522], ["Al", 0.1622, 0.2047, 0.5179], ["O", 0.551, 0.8894, 0.7484], ["O", 0.3725, 0.8873, 0.9846], ["O", 0.2407, 0.1124, 0.767], ["O", 0.9922, 0.8443, 0.744], ["O", 0.7928, 0.9153, 0.6956], ["O", 0.6363, 0.1244, 0.9815], ["Pr", 0.6999, 0.0548, 0.6046], ["O", 0.9446, 0.9333, 0.45], ["Al", 0.1186, 0.7579, 0.7622], ["Pr", 0.3569, 0.554, 0.6022], ["Pr", 0.799, 0.9604, 0.7665], ["O", 0.6759, 0.8339, 0.8202], ["O", 0.2363, 0.2607, 0.4708], ["O", 0.7507, 0.2065, 0.6529], ["Pr", 0.7646, 0.4227, 0.6428], ["O", 0.136, 0.6222, 0.9823], ["O", 0.9044, 0.3904, 0.5805], ["O", 0.8994, 0.6053, 0.8936], ["O", 0.3376, 0.5876, 0.6797], ["Pr", 0.8805, 0.6619, 0.7103], ["O", 0.2549, 0.3248, 0.6621], ["O", 0.607, 0.6219, 0.4359], ["O", 0.9925, 0.7854, 0.9537], ["O", 0.0194, 0.5346, 0.4679], ["O", 0.7331, 0.6722, 0.7592], ["O", 0.0473, 0.0942, 0.5287], ["Pr", 0.5085, 0.5213, 0.9233], ["O", 0.3905, 0.8681, 0.4341], ["O", 0.1036, 0.3527, 0.5323], ["O", 0.7472, 0.1556, 0.746], ["O", 0.1241, 0.9496, 0.6072], ["O", 0.3756, 0.4365, 0.5358], ["O", 0.2772, 0.7378, 0.5832], ["Al", 0.0994, 0.1824, 0.7509], ["Pr", 0.2655, 0.2527, 0.921], ["Al", 0.0627, 0.3627, 0.5857], ["O", 0.5988, 0.3399, 0.6994], ["Al", 0.0445, 0.0718, 0.5826], ["O", 0.1053, 0.1506, 0.879], ["Pr", 0.9426, 0.3962, 0.9013], ["Al", 0.2832, 0.7377, 0.6877]]}, "structure_after_r2scan": {"lattice_angstrom": [[10.88, 0.0, 0.0], [0.0, 10.88, 0.0], [0.0, 0.0, 32.344]], "sites_fractional": [["Si", 0.0089, 0.0014, 0.4151], ["Si", 0.2082, 0.2129, 0.423], ["Si", 0.9662, 0.4838, 0.4244], ["Si", 0.2812, 0.7556, 0.4221], ["Si", 0.4797, 0.975, 0.416], ["Si", 0.7711, 0.2682, 0.419], ["Si", 0.5114, 0.5082, 0.4175], ["Si", 0.7054, 0.7301, 0.4276], ["Si", 0.1174, 0.3748, 0.3827], ["Si", 0.3667, 0.1253, 0.3811], ["Si", 0.1306, 0.8625, 0.3799], ["Si", 0.3747, 0.6187, 0.376], ["Si", 0.6276, 0.3725, 0.3778], ["Si", 0.8748, 0.1243, 0.377], ["Si", 0.6231, 0.8688, 0.3773], ["Si", 0.8629, 0.63, 0.3842], ["Si", 0.999, 0.2507, 0.3362], ["Si", 0.2483, 0.9958, 0.337], ["Si", 0.9964, 0.7455, 0.3386], ["Si", 0.2441, 0.4945, 0.3371], ["Si", 0.4965, 0.2479, 0.3377], ["Si", 0.7482, 0.9985, 0.3363], ["Si", 0.4988, 0.7468, 0.3348], ["Si", 0.7502, 0.5026, 0.337], ["Si", 0.125, 0.125, 0.2943], ["Si", 0.375, 0.375, 0.2943], ["Si", 0.125, 0.625, 0.2943], ["Si", 0.375, 0.875, 0.2943], ["Si", 0.625, 0.125, 0.2943], ["Si", 0.875, 0.375, 0.2943], ["Si", 0.625, 0.625, 0.2943], ["Si", 0.875, 0.875, 0.2943], ["Si", 0.0, 0.0, 0.2523], ["Si", 0.25, 0.25, 0.2523], ["Si", 0.0, 0.5, 0.2523], ["Si", 0.25, 0.75, 0.2523], ["Si", 0.5, 0.0, 0.2523], ["Si", 0.75, 0.25, 0.2523], ["Si", 0.5, 0.5, 0.2523], ["Si", 0.75, 0.75, 0.2523], ["Si", 0.125, 0.375, 0.2102], ["Si", 0.375, 0.125, 0.2102], ["Si", 0.125, 0.875, 0.2102], ["Si", 0.375, 0.625, 0.2102], ["Si", 0.625, 0.375, 0.2102], ["Si", 0.875, 0.125, 0.2102], ["Si", 0.625, 0.875, 0.2102], ["Si", 0.875, 0.625, 0.2102], ["Si", 0.0, 0.25, 0.1682], ["Si", 0.25, 0.0, 0.1682], ["Si", 0.0, 0.75, 0.1682], ["Si", 0.25, 0.5, 0.1682], ["Si", 0.5, 0.25, 0.1682], ["Si", 0.75, 0.0, 0.1682], ["Si", 0.5, 0.75, 0.1682], ["Si", 0.75, 0.5, 0.1682], ["Si", 0.125, 0.125, 0.1261], ["Si", 0.375, 0.375, 0.1261], ["Si", 0.125, 0.625, 0.1261], ["Si", 0.375, 0.875, 0.1261], ["Si", 0.625, 0.125, 0.1261], ["Si", 0.875, 0.375, 0.1261], ["Si", 0.625, 0.625, 0.1261], ["Si", 0.875, 0.875, 0.1261], ["Si", 0.0007, 0.0001, 0.0829], ["Si", 0.251, 0.251, 0.0827], ["Si", 0.0004, 0.5009, 0.0843], ["Si", 0.25, 0.7504, 0.085], ["Si", 0.5035, 0.9998, 0.0833], ["Si", 0.7511, 0.2491, 0.0854], ["Si", 0.4996, 0.5013, 0.083], ["Si", 0.7505, 0.751, 0.082], ["Si", 0.1255, 0.3799, 0.0412], ["Si", 0.3849, 0.1311, 0.0409], ["Si", 0.129, 0.8744, 0.0415], ["Si", 0.3734, 0.6297, 0.0417], ["Si", 0.6293, 0.3734, 0.0431], ["Si", 0.8777, 0.1318, 0.0418], ["Si", 0.627, 0.8769, 0.0382], ["Si", 0.8821, 0.6282, 0.0405], ["Si", 0.9786, 0.2803, 0.9992], ["Si", 0.2718, 0.9896, 0.0026], ["Si", 0.0326, 0.7279, 0.9973], ["Si", 0.2366, 0.519, 0.9993], ["Si", 0.5333, 0.234, 0.9973], ["Si", 0.7424, 0.0241, 0.9988], ["Si", 0.4706, 0.7758, 0.9981], ["Si", 0.7684, 0.4832, 0.0024], ["O", 0.9835, 0.1148, 0.7856], ["O", 0.5004, 0.2859, 0.9514], ["Al", 0.7245, 0.9115, 0.8572], ["O", 0.4405, 0.6576, 0.7867], ["Al", 0.77, 0.7371, 0.5963], ["Al", 0.0761, 0.4705, 0.7886], ["O", 0.4101, 0.0891, 0.8951], ["O", 0.6265, 0.6266, 0.8827], ["O", 0.7638, 0.287, 0.8793], ["O", 0.8716, 0.7474, 0.6382], ["Pr", 0.8073, 0.2546, 0.8077], ["Pr", 0.0695, 0.7001, 0.8869], ["O", 0.4988, 0.2143, 0.5085], ["Pr", 0.3615, 0.9976, 0.7221], ["Pr", 0.6196, 0.1378, 0.9022], ["O", 0.731, 0.0595, 0.8361], ["Pr", 0.0531, 0.7122, 0.5992], ["Pr", 0.023, 0.0133, 0.9294], ["O", 0.6758, 0.4227, 0.7956], ["Al", 0.3024, 0.6988, 0.8169], ["O", 0.865, 0.845, 0.8731], ["Pr", 0.8366, 0.5113, 0.5238], ["Pr", 0.4868, 0.7934, 0.5025], ["O", 0.375, 0.8393, 0.6667], ["Pr", 0.1214, 0.4741, 0.6897], ["Pr", 0.7595, 0.5907, 0.8298], ["O", 0.1135, 0.498, 0.6053], ["O", 0.7148, 0.7824, 0.4749], ["O", 0.2623, 0.1433, 0.5512], ["Al", 0.6197, 0.1191, 0.489], ["Al", 0.4162, 0.1185, 0.5437], ["O", 0.7207, 0.5854, 0.5855], ["O", 0.2852, 0.0862, 0.6572], ["O", 0.5305, 0.0928, 0.687], ["O", 0.0509, 0.5986, 0.7523], ["O", 0.7149, 0.2101, 0.4603], ["O", 0.8824, 0.0042, 0.5915], ["Pr", 0.1472, 0.0119, 0.8262], ["Al", 0.5131, 0.804, 0.7936], ["O", 0.3759, 0.3926, 0.8779], ["O", 0.6263, 0.447, 0.5227], ["O", 0.948, 0.4378, 0.8209], ["Al", 0.6555, 0.1907, 0.7011], ["O", 0.1661, 0.8933, 0.892], ["Pr", 0.3173, 0.9363, 0.6026], ["O", 0.6599, 0.6029, 0.6815], ["O", 0.236, 0.8023, 0.7355], ["O", 0.6207, 0.916, 0.899], ["O", 0.027, 0.2347, 0.9543], ["O", 0.2097, 0.0587, 0.9639], ["O", 0.3827, 0.8545, 0.8241], ["O", 0.0624, 0.1371, 0.6963], ["O", 0.5067, 0.7225, 0.9528], ["O", 0.6924, 0.0445, 0.5293], ["O", 0.9145, 0.4785, 0.6779], ["Pr", 0.4415, 0.2576, 0.6477], ["Pr", 0.7486, 0.7378, 0.9301], ["Al", 0.4874, 0.3777, 0.5059], ["O", 0.0629, 0.2126, 0.6097], ["Pr", 0.5689, 0.5151, 0.7449], ["O", 0.1015, 0.7413, 0.6695], ["Pr", 0.9721, 0.9349, 0.6727], ["O", 0.2172, 0.5273, 0.811], ["Al", 0.5797, 0.5314, 0.5674], ["O", 0.6947, 0.5401, 0.9639], ["O", 0.525, 0.4378, 0.6082], ["O", 0.4855, 0.6531, 0.5547], ["O", 0.8637, 0.3772, 0.4372], ["O", 0.1306, 0.4754, 0.8917], ["O", 0.5462, 0.0084, 0.4592], ["Al", 0.2635, 0.4954, 0.8627], ["O", 0.1443, 0.7697, 0.8129], ["O", 0.6489, 0.8394, 0.6072], ["Pr", 0.8629, 0.9287, 0.5151], ["O", 0.2738, 0.6883, 0.4671], ["O", 0.3079, 0.4523, 0.9624], ["O", 0.4429, 0.4385, 0.4565], ["O", 0.4825, 0.129, 0.5928], ["Al", 0.1588, 0.1852, 0.6552], ["O", 0.8744, 0.3856, 0.9837], ["Pr", 0.5924, 0.8024, 0.6779], ["O", 0.8091, 0.983, 0.9565], ["Pr", 0.397, 0.8744, 0.8984], ["O", 0.3087, 0.6539, 0.8716], ["O", 0.4224, 0.9567, 0.5369], ["O", 0.1085, 0.1044, 0.4321], ["Pr", 0.2216, 0.478, 0.4852], ["O", 0.0975, 0.3463, 0.7527], ["O", 0.8767, 0.7351, 0.5522], ["Al", 0.1497, 0.1999, 0.5186], ["O", 0.5374, 0.884, 0.7467], ["O", 0.3706, 0.8856, 0.9834], ["O", 0.2276, 0.1051, 0.7655], ["O", 0.9698, 0.8433, 0.7436], ["O", 0.7697, 0.9123, 0.6938], ["O", 0.6344, 0.1247, 0.9832], ["Pr", 0.6829, 0.0526, 0.6044], ["O", 0.938, 0.9322, 0.4511], ["Al", 0.098, 0.7565, 0.7605], ["Pr", 0.3299, 0.5472, 0.6014], ["Pr", 0.7704, 0.9513, 0.7646], ["O", 0.659, 0.8226, 0.8175], ["O", 0.2282, 0.2568, 0.4714], ["O", 0.729, 0.2077, 0.6518], ["Pr", 0.7416, 0.4248, 0.6422], ["O", 0.1347, 0.6232, 0.9822], ["O", 0.8852, 0.3984, 0.579], ["O", 0.8845, 0.5931, 0.8957], ["O", 0.3054, 0.5882, 0.6757], ["Pr", 0.8639, 0.6608, 0.7088], ["O", 0.2394, 0.3245, 0.6592], ["O", 0.5986, 0.6205, 0.4364], ["O", 0.9827, 0.7846, 0.954], ["O", 0.0075, 0.5343, 0.47], ["O", 0.7246, 0.6584, 0.7608], ["O", 0.0308, 0.0913, 0.5288], ["Pr", 0.5018, 0.5094, 0.924], ["O", 0.3847, 0.8649, 0.433], ["O", 0.0976, 0.3491, 0.5332], ["O", 0.7295, 0.1523, 0.7466], ["O", 0.1049, 0.951, 0.6088], ["O", 0.3622, 0.4307, 0.5352], ["O", 0.2553, 0.7365, 0.586], ["Al", 0.0889, 0.1811, 0.7498], ["Pr", 0.2737, 0.2425, 0.919], ["Al", 0.0416, 0.3638, 0.5844], ["O", 0.5837, 0.3403, 0.6995], ["Al", 0.0253, 0.0703, 0.5827], ["O", 0.1086, 0.1483, 0.8786], ["Pr", 0.9399, 0.3886, 0.9015], ["Al", 0.2589, 0.7388, 0.6857]]}, "definitions": "The barrier for holes is the channel's valence edge less the insulator's, and that for electrons is the insulator's conduction edge less the channel's. By our own rule, the glass's valence edge passes over one filled level for every 20 anions, which in oxides usually puts it 0.2 to 0.7 eV under the highest, and with nitrogen can put it further. Its conduction edge passes over up to as many empty levels that are spread over fewer than ten atoms.", "run_times": ["r²SCAN and HSE06 on the channel's crystal in our DFT code (8 atoms): 26 s on 16 vCPUs (Intel Xeon).", "melt, quench and vibrations of the glass with PET-MAD, 6 runs (100 atoms): 1,958 to 5,308 s each on 4 vCPUs (AMD EPYC).", "r²SCAN relaxation of the glass in our DFT code, 6 runs (100 atoms): 185 to 759 s each on 16 vCPUs (AMD EPYC, Intel Xeon).", "levels of the glass in our DFT code, once with HSE06 and twice with dielectric-dependent PBE0, 6 runs (100 atoms): 222 to 476 s each on 16 vCPUs (AMD EPYC, Intel Xeon).", "melt and quench of the insulator on the channel with PET-MAD, 10 runs (219 atoms): 736 to 1,455 s each on 16 vCPUs (AMD EPYC, Intel Xeon).", "r²SCAN relaxation of the stack in our DFT code, 10 runs (219 atoms): 156 to 563 s each on 16 vCPUs (AMD EPYC, Intel Xeon)."]}